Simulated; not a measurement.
{"material": "amorphous Ge₀.₉Si₀.₁O₁.₇₁N₀.₁₉ on GaN", "family": "amorphous insulators on GaN and silicon carbide", "design": {"channel": "GaN", "host": "Ge", "guest": "Si", "share": 0.1, "nitrogen": 0.1}, "what": "one periodic stack of amorphous Ge₀.₉Si₀.₁O₁.₇₁N₀.₁₉ and GaN(0001), with two interfaces", "formula": "Ga120Ge37H18N128O79Si4", "method": "Quenched from the melt with the learned potential PET-MAD, and partly relaxed in r²SCAN with the channel's inner planes held. The barriers use this stack's line-up, HSE06 edges for the channel, and dielectric-dependent PBE0 edges for the vibrating glass. The channel is two mirrored halves, whose backs are capped with hydrogen and face each other across a gap.", "check_against_measurements": {"summary": "Barriers for holes were compared with 18 photoemission values from three groups, mostly of simple oxides on GaN. A change of insulator within one group's values was 0.63 eV off, against 1.03 eV for predicting no change, but among the metal oxides alone it was hardly better than predicting no change. Barriers for electrons failed the same check (1.6 eV off, no better than no change), and oxynitrides, the interface's own dipole and the other properties are unchecked.", "properties": {"barrier for holes": {"bar": "missed, with an error in a change of 0.63 eV, where 0.5 was allowed and predicting no change gives 1.03", "least_change_taken_as_resolved": "0.65 eV"}}, "failed": {"barrier for electrons": "an error in a change of 1.63 eV, against a bar of 0.50 and 1.60 for predicting no change"}}, "known_limit": "Against 12 measured cases on GaN and SiC, ten of this method's conduction edges were within about 0.8 eV, as often high as low. MgO's was about 3 eV too low, and that of an oxide of Al and Ti 1.5 eV too high. So a change in the barrier for electrons between insulators was no better than predicting none.", "caveats": ["By our own rule, a cell is partly crystallised if its cations' strongest Bragg peak is over half a perfect crystal's. Glassy ones have 0.15 to 0.4 of it, and some lie between.", "The hybrid's gaps of these glasses can miss those of real films by about 2 eV either way. Silica's is 9.9 eV against a measured 8.9 (Afanas'ev and Stesmans, 2000), and MgO's barriers on GaN are 2.3 eV for holes and 0.1 for electrons, against a measured 1.2 and 2.8 (Supardan and colleagues, 2019)."], "quench_ps": 14.4, "partly_crystallised": false, "strongest_bragg_peak_of_the_cations": 0.226, "barriers_ev": {"electrons": 0.937, "holes": 2.046}, "r2scan_gap_at_one_k_point_ev": 0.031, "largest_force_left_ev_angstrom": 0.033, "structure_from_learned_potential": {"lattice_angstrom": [[9.567, 5.524, 0.0], [-9.567, 5.524, 0.0], [0.0, 0.0, 47.648]], "sites_fractional": [["Ga", 0.9967, 0.5063, 0.5898], ["Ga", 0.1696, 0.8378, 0.5882], ["Ga", 0.0038, 0.0001, 0.5871], ["Ga", 0.1656, 0.3444, 0.5905], ["Ga", 0.3338, 0.6706, 0.5861], ["Ga", 0.335, 0.1682, 0.5826], ["Ga", 0.5059, 0.5062, 0.5898], ["Ga", 0.6703, 0.8337, 0.5856], ["Ga", 0.5028, 0.9972, 0.5877], ["Ga", 0.6745, 0.3331, 0.5889], ["Ga", 0.8397, 0.6721, 0.5881], ["Ga", 0.8324, 0.1666, 0.591], ["N", 0.1647, 0.6685, 0.5748], ["N", 0.338, 0.0033, 0.5745], ["N", 0.1701, 0.1762, 0.5769], ["N", 0.3359, 0.5013, 0.5763], ["N", 0.5027, 0.8313, 0.5739], ["N", 0.5051, 0.3363, 0.5774], ["N", 0.6704, 0.667, 0.5748], ["N", 0.8361, 0.0033, 0.575], ["N", 0.6682, 0.1641, 0.5751], ["N", 0.8344, 0.5038, 0.5748], ["N", 0.0046, 0.8363, 0.5738], ["N", 0.9967, 0.3371, 0.5771], ["Ga", 0.1653, 0.6664, 0.534], ["Ga", 0.3338, 0.9987, 0.5333], ["Ga", 0.1656, 0.1682, 0.5339], ["Ga", 0.3336, 0.4997, 0.5346], ["Ga", 0.5004, 0.8331, 0.5333], ["Ga", 0.5029, 0.3355, 0.5342], ["Ga", 0.6676, 0.6666, 0.5339], ["Ga", 0.8335, 0.0012, 0.5341], ["Ga", 0.6676, 0.1662, 0.5344], ["Ga", 0.8343, 0.5009, 0.5341], ["Ga", 0.0003, 0.8331, 0.5337], ["Ga", 0.9986, 0.3337, 0.5351], ["N", 0.0, 0.5, 0.5209], ["N", 0.1667, 0.8333, 0.5209], ["N", 0.0, 0.0, 0.5209], ["N", 0.1667, 0.3333, 0.5209], ["N", 0.3333, 0.6667, 0.5209], ["N", 0.3333, 0.1667, 0.5209], ["N", 0.5, 0.5, 0.5209], ["N", 0.6667, 0.8333, 0.5209], ["N", 0.5, 0.0, 0.5209], ["N", 0.6667, 0.3333, 0.5209], ["N", 0.8333, 0.6667, 0.5209], ["N", 0.8333, 0.1667, 0.5209], ["Ga", 0.0, 0.5, 0.4798], ["Ga", 0.1667, 0.8333, 0.4798], ["Ga", 0.0, 0.0, 0.4798], ["Ga", 0.1667, 0.3333, 0.4798], ["Ga", 0.3333, 0.6667, 0.4798], ["Ga", 0.3333, 0.1667, 0.4798], ["Ga", 0.5, 0.5, 0.4798], ["Ga", 0.6667, 0.8333, 0.4798], ["Ga", 0.5, 0.0, 0.4798], ["Ga", 0.6667, 0.3333, 0.4798], ["Ga", 0.8333, 0.6667, 0.4798], ["Ga", 0.8333, 0.1667, 0.4798], ["N", 0.1667, 0.6667, 0.4664], ["N", 0.3333, 1.0, 0.4664], ["N", 0.1667, 0.1667, 0.4664], ["N", 0.3333, 0.5, 0.4664], ["N", 0.5, 0.8333, 0.4664], ["N", 0.5, 0.3333, 0.4664], ["N", 0.6667, 0.6667, 0.4664], ["N", 0.8333, 1.0, 0.4664], ["N", 0.6667, 0.1667, 0.4664], ["N", 0.8333, 0.5, 0.4664], ["N", 0.0, 0.8333, 0.4664], ["N", 1.0, 0.3333, 0.4664], ["Ga", 0.1667, 0.6667, 0.4253], ["Ga", 0.3333, 1.0, 0.4253], ["Ga", 0.1667, 0.1667, 0.4253], ["Ga", 0.3333, 0.5, 0.4253], ["Ga", 0.5, 0.8333, 0.4253], ["Ga", 0.5, 0.3333, 0.4253], ["Ga", 0.6667, 0.6667, 0.4253], ["Ga", 0.8333, 1.0, 0.4253], ["Ga", 0.6667, 0.1667, 0.4253], ["Ga", 0.8333, 0.5, 0.4253], ["Ga", 0.0, 0.8333, 0.4253], ["Ga", 1.0, 0.3333, 0.4253], ["N", 0.0, 0.5, 0.4119], ["N", 0.1667, 0.8333, 0.4119], ["N", 0.0, 0.0, 0.4119], ["N", 0.1667, 0.3333, 0.4119], ["N", 0.3333, 0.6667, 0.4119], ["N", 0.3333, 0.1667, 0.4119], ["N", 0.5, 0.5, 0.4119], ["N", 0.6667, 0.8333, 0.4119], ["N", 0.5, 0.0, 0.4119], ["N", 0.6667, 0.3333, 0.4119], ["N", 0.8333, 0.6667, 0.4119], ["N", 0.8333, 0.1667, 0.4119], ["Ga", 0.0, 0.5, 0.3708], ["Ga", 0.1667, 0.8333, 0.3708], ["Ga", 0.0, 0.0, 0.3708], ["Ga", 0.1667, 0.3333, 0.3708], ["Ga", 0.3333, 0.6667, 0.3708], ["Ga", 0.3333, 0.1667, 0.3708], ["Ga", 0.5, 0.5, 0.3708], ["Ga", 0.6667, 0.8333, 0.3708], ["Ga", 0.5, 0.0, 0.3708], ["Ga", 0.6667, 0.3333, 0.3708], ["Ga", 0.8333, 0.6667, 0.3708], ["Ga", 0.8333, 0.1667, 0.3708], ["N", 0.1667, 0.6667, 0.3574], ["N", 0.3333, 1.0, 0.3574], ["N", 0.1667, 0.1667, 0.3574], ["N", 0.3333, 0.5, 0.3574], ["N", 0.5, 0.8333, 0.3574], ["N", 0.5, 0.3333, 0.3574], ["N", 0.6667, 0.6667, 0.3574], ["N", 0.8333, 1.0, 0.3574], ["N", 0.6667, 0.1667, 0.3574], ["N", 0.8333, 0.5, 0.3574], ["N", 0.0, 0.8333, 0.3574], ["N", 1.0, 0.3333, 0.3574], ["H", 0.3333, 1.0, 0.336], ["H", 0.1667, 0.1667, 0.336], ["H", 0.3333, 0.5, 0.336], ["H", 0.5, 0.8333, 0.336], ["H", 0.6667, 0.6667, 0.336], ["H", 0.6667, 0.1667, 0.336], ["H", 0.8333, 0.5, 0.336], ["H", 0.0, 0.8333, 0.336], ["H", 1.0, 0.3333, 0.336], ["Ga", 0.0141, 0.5053, 0.0023], ["Ga", 0.1691, 0.8323, 0.0025], ["Ga", 0.996, 0.9923, 0.9995], ["Ga", 0.1618, 0.3288, 0.002], ["Ga", 0.3368, 0.6627, 0.0007], ["Ga", 0.3297, 0.1632, 0.997], ["Ga", 0.5, 0.5121, 0.9999], ["Ga", 0.6669, 0.841, 0.9972], ["Ga", 0.5006, 0.004, 0.0017], ["Ga", 0.6753, 0.3356, 0.9988], ["Ga", 0.8244, 0.661, 0.9993], ["Ga", 0.8352, 0.1671, 0.0037], ["N", 0.1767, 0.6722, 0.0155], ["N", 0.3345, 0.0058, 0.0139], ["N", 0.1636, 0.1617, 0.0125], ["N", 0.3288, 0.4919, 0.0148], ["N", 0.5009, 0.836, 0.0132], ["N", 0.5029, 0.3377, 0.0083], ["N", 0.665, 0.6739, 0.013], ["N", 0.8352, 0.9983, 0.0139], ["N", 0.6693, 0.1725, 0.0146], ["N", 0.8401, 0.5015, 0.0121], ["N", 0.9944, 0.8257, 0.0131], ["N", 0.0022, 0.3345, 0.0156], ["Ga", 0.1687, 0.6678, 0.0556], ["Ga", 0.3338, 0.0013, 0.0547], ["Ga", 0.166, 0.1654, 0.0541], ["Ga", 0.3327, 0.4992, 0.0554], ["Ga", 0.5008, 0.8337, 0.0542], ["Ga", 0.4999, 0.3334, 0.0534], ["Ga", 0.6667, 0.6686, 0.0543], ["Ga", 0.8334, 0.9985, 0.0546], ["Ga", 0.667, 0.1677, 0.0552], ["Ga", 0.8344, 0.5004, 0.0542], ["Ga", 0.9988, 0.8323, 0.0544], ["Ga", 0.0007, 0.3336, 0.0558], ["N", 0.0, 0.5, 0.0679], ["N", 0.1667, 0.8333, 0.0679], ["N", 0.0, 0.0, 0.0679], ["N", 0.1667, 0.3333, 0.0679], ["N", 0.3333, 0.6667, 0.0679], ["N", 0.3333, 0.1667, 0.0679], ["N", 0.5, 0.5, 0.0679], ["N", 0.6667, 0.8333, 0.0679], ["N", 0.5, 0.0, 0.0679], ["N", 0.6667, 0.3333, 0.0679], ["N", 0.8333, 0.6667, 0.0679], ["N", 0.8333, 0.1667, 0.0679], ["Ga", 0.0, 0.5, 0.109], ["Ga", 0.1667, 0.8333, 0.109], ["Ga", 0.0, 0.0, 0.109], ["Ga", 0.1667, 0.3333, 0.109], ["Ga", 0.3333, 0.6667, 0.109], ["Ga", 0.3333, 0.1667, 0.109], ["Ga", 0.5, 0.5, 0.109], ["Ga", 0.6667, 0.8333, 0.109], ["Ga", 0.5, 0.0, 0.109], ["Ga", 0.6667, 0.3333, 0.109], ["Ga", 0.8333, 0.6667, 0.109], ["Ga", 0.8333, 0.1667, 0.109], ["N", 0.1667, 0.6667, 0.1225], ["N", 0.3333, 1.0, 0.1225], ["N", 0.1667, 0.1667, 0.1225], ["N", 0.3333, 0.5, 0.1225], ["N", 0.5, 0.8333, 0.1225], ["N", 0.5, 0.3333, 0.1225], ["N", 0.6667, 0.6667, 0.1225], ["N", 0.8333, 1.0, 0.1225], ["N", 0.6667, 0.1667, 0.1225], ["N", 0.8333, 0.5, 0.1225], ["N", 0.0, 0.8333, 0.1225], ["N", 1.0, 0.3333, 0.1225], ["Ga", 0.1667, 0.6667, 0.1635], ["Ga", 0.3333, 1.0, 0.1635], ["Ga", 0.1667, 0.1667, 0.1635], ["Ga", 0.3333, 0.5, 0.1635], ["Ga", 0.5, 0.8333, 0.1635], ["Ga", 0.5, 0.3333, 0.1635], ["Ga", 0.6667, 0.6667, 0.1635], ["Ga", 0.8333, 1.0, 0.1635], ["Ga", 0.6667, 0.1667, 0.1635], ["Ga", 0.8333, 0.5, 0.1635], ["Ga", 0.0, 0.8333, 0.1635], ["Ga", 1.0, 0.3333, 0.1635], ["N", 0.0, 0.5, 0.177], ["N", 0.1667, 0.8333, 0.177], ["N", 0.0, 0.0, 0.177], ["N", 0.1667, 0.3333, 0.177], ["N", 0.3333, 0.6667, 0.177], ["N", 0.3333, 0.1667, 0.177], ["N", 0.5, 0.5, 0.177], ["N", 0.6667, 0.8333, 0.177], ["N", 0.5, 0.0, 0.177], ["N", 0.6667, 0.3333, 0.177], ["N", 0.8333, 0.6667, 0.177], ["N", 0.8333, 0.1667, 0.177], ["Ga", 0.0, 0.5, 0.218], ["Ga", 0.1667, 0.8333, 0.218], ["Ga", 0.0, 0.0, 0.218], ["Ga", 0.1667, 0.3333, 0.218], ["Ga", 0.3333, 0.6667, 0.218], ["Ga", 0.3333, 0.1667, 0.218], ["Ga", 0.5, 0.5, 0.218], ["Ga", 0.6667, 0.8333, 0.218], ["Ga", 0.5, 0.0, 0.218], ["Ga", 0.6667, 0.3333, 0.218], ["Ga", 0.8333, 0.6667, 0.218], ["Ga", 0.8333, 0.1667, 0.218], ["N", 0.1667, 0.6667, 0.2315], ["N", 0.3333, 1.0, 0.2315], ["N", 0.1667, 0.1667, 0.2315], ["N", 0.3333, 0.5, 0.2315], ["N", 0.5, 0.8333, 0.2315], ["N", 0.5, 0.3333, 0.2315], ["N", 0.6667, 0.6667, 0.2315], ["N", 0.8333, 1.0, 0.2315], ["N", 0.6667, 0.1667, 0.2315], ["N", 0.8333, 0.5, 0.2315], ["N", 0.0, 0.8333, 0.2315], ["N", 1.0, 0.3333, 0.2315], ["H", 0.3333, 1.0, 0.2529], ["H", 0.1667, 0.1667, 0.2529], ["H", 0.3333, 0.5, 0.2529], ["H", 0.5, 0.8333, 0.2529], ["H", 0.6667, 0.6667, 0.2529], ["H", 0.6667, 0.1667, 0.2529], ["H", 0.8333, 0.5, 0.2529], ["H", 0.0, 0.8333, 0.2529], ["H", 1.0, 0.3333, 0.2529], ["Ge", 0.7714, 0.516, 0.9374], ["Ge", 0.7646, 0.6201, 0.8089], ["O", 0.4766, 0.4223, 0.8717], ["O", 0.5264, 0.5202, 0.6283], ["O", 0.5367, 0.6575, 0.9099], ["O", 0.9068, 0.3296, 0.6692], ["O", 0.4199, 0.0033, 0.7673], ["O", 0.0247, 0.5662, 0.8371], ["O", 0.5345, 0.0463, 0.9646], ["O", 0.7022, 0.1098, 0.9191], ["Ge", 0.8159, 0.2513, 0.94], ["Ge", 0.1598, 0.9547, 0.9461], ["O", 0.1403, 0.2074, 0.9094], ["Ge", 0.5186, 0.4936, 0.9057], ["O", 0.5949, 0.2133, 0.6714], ["O", 0.1449, 0.3916, 0.6291], ["Ge", 0.0422, 0.7183, 0.9029], ["O", 0.4305, 0.6314, 0.9694], ["O", 0.1799, 0.8759, 0.6251], ["O", 0.8678, 0.1833, 0.9664], ["O", 0.2232, 0.7568, 0.7911], ["Ge", 0.126, 0.6387, 0.7636], ["O", 0.9189, 0.242, 0.817], ["N", 0.0591, 0.0106, 0.7804], ["O", 0.9003, 0.201, 0.7628], ["O", 0.034, 0.5686, 0.6308], ["O", 0.7525, 0.5006, 0.7836], ["Ge", 0.48, 0.444, 0.7245], ["O", 0.3924, 0.3429, 0.7542], ["O", 0.9482, 0.6368, 0.9332], ["O", 0.1085, 0.5276, 0.9688], ["Ge", 0.0194, 0.3137, 0.7873], ["O", 0.8595, 0.1318, 0.6295], ["O", 0.221, 0.8967, 0.7265], ["O", 0.4117, 0.5636, 0.7795], ["N", 0.0566, 0.7755, 0.677], ["O", 0.2625, 0.1315, 0.8672], ["Ge", 0.5578, 0.0946, 0.8524], ["O", 0.2952, 0.0857, 0.6682], ["N", 0.6705, 0.478, 0.9056], ["O", 0.9411, 0.7499, 0.8137], ["Ge", 0.4466, 0.1979, 0.6875], ["O", 0.9782, 0.3669, 0.925], ["O", 0.4386, 0.0182, 0.8806], ["O", 0.7113, 0.6809, 0.6764], ["O", 0.0035, 0.9917, 0.6251], ["Ge", 0.2655, 0.9811, 0.8773], ["O", 0.8807, 0.9688, 0.6758], ["O", 0.9248, 0.8363, 0.7215], ["Ge", 0.8908, 0.1773, 0.8507], ["O", 0.8104, 0.5038, 0.6715], ["O", 0.443, 0.8304, 0.9267], ["O", 0.696, 0.8269, 0.6263], ["Ge", 0.8545, 0.9739, 0.6401], ["O", 0.2523, 0.5298, 0.9232], ["O", 0.1616, 0.3271, 0.9601], ["O", 0.636, 0.974, 0.6705], ["O", 0.4534, 0.3572, 0.6922], ["Ge", 0.7973, 0.5155, 0.7478], ["Ge", 0.4006, 0.893, 0.7949], ["Ge", 0.6901, 0.4265, 0.8688], ["O", 0.4509, 0.6158, 0.8338], ["O", 0.9761, 0.0831, 0.8599], ["Ge", 0.5963, 0.9657, 0.9423], ["O", 0.7553, 0.3328, 0.6222], ["O", 0.7076, 0.5434, 0.8419], ["N", 0.2794, 0.1329, 0.957], ["Ge", 0.7588, 0.3354, 0.6586], ["O", 0.4588, 0.01, 0.8228], ["N", 0.9862, 0.6483, 0.7434], ["Ge", 0.0481, 0.7819, 0.7159], ["O", 0.3374, 0.8527, 0.6714], ["O", 0.5918, 0.2665, 0.8514], ["O", 0.3212, 0.6905, 0.6245], ["O", 0.7482, 0.3584, 0.9554], ["O", 0.1793, 0.8327, 0.9645], ["O", 0.1792, 0.3188, 0.7862], ["O", 0.2448, 0.652, 0.7375], ["Ge", 0.0074, 0.2492, 0.6613], ["Ge", 0.3959, 0.4407, 0.8416], ["O", 0.0358, 0.4761, 0.7799], ["O", 0.7909, 0.1407, 0.7108], ["Ge", 0.1849, 0.5568, 0.6433], ["Ge", 0.6446, 0.9768, 0.707], ["Ge", 0.0277, 0.7271, 0.8418], ["O", 0.4155, 0.4002, 0.9344], ["O", 0.6719, 0.7045, 0.8], ["Ge", 0.2493, 0.2563, 0.9387], ["O", 0.0703, 0.3685, 0.7219], ["N", 0.1593, 0.9036, 0.9093], ["Ge", 0.0042, 0.4814, 0.8695], ["O", 0.4828, 0.9276, 0.7212], ["O", 0.4416, 0.1427, 0.7218], ["Si", 0.1201, 0.4402, 0.9436], ["O", 0.0026, 0.3243, 0.8712], ["O", 0.6808, 0.849, 0.7198], ["N", 0.6946, 0.8861, 0.9577], ["O", 0.7104, 0.0818, 0.8563], ["Ge", 0.5989, 0.6667, 0.6491], ["O", 0.2228, 0.3492, 0.8525], ["O", 0.3892, 0.533, 0.716], ["O", 0.4147, 0.3681, 0.8103], ["Ge", 0.2214, 0.9066, 0.66], ["Ge", 0.8303, 0.8932, 0.934], ["Si", 0.3875, 0.9874, 0.7341], ["Ge", 0.9384, 0.6424, 0.652], ["Ge", 0.8907, 0.2818, 0.7321], ["O", 0.1949, 0.8652, 0.8486], ["Ge", 0.418, 0.6651, 0.9336], ["O", 0.9381, 0.7106, 0.8741], ["O", 0.1889, 0.552, 0.6792], ["O", 0.8328, 0.4132, 0.8809], ["Ge", 0.4774, 0.863, 0.6524], ["Si", 0.5141, 0.6801, 0.8023], ["O", 0.8525, 0.6807, 0.6263], ["Ge", 0.1474, 0.1943, 0.8723], ["O", 0.5128, 0.9771, 0.6247], ["O", 0.5122, 0.8224, 0.7962], ["N", 0.1576, 0.0267, 0.7891], ["O", 0.7879, 0.362, 0.7348], ["Ge", 0.797, 0.8261, 0.6992], ["O", 0.4775, 0.7059, 0.663], ["O", 0.9903, 0.9464, 0.9593], ["O", 0.6638, 0.5377, 0.7311], ["Ge", 0.2269, 0.5235, 0.7137], ["O", 0.7255, 0.5918, 0.9644], ["O", 0.1195, 0.621, 0.8913], ["Si", 0.3468, 0.395, 0.7819]]}, "structure_after_r2scan": {"lattice_angstrom": [[9.567, 5.524, 0.0], [-9.567, 5.524, 0.0], [0.0, 0.0, 47.648]], "sites_fractional": [["Ga", 0.9958, 0.5039, 0.5895], ["Ga", 0.1698, 0.8382, 0.5883], ["Ga", 0.0055, 0.0007, 0.5871], ["Ga", 0.1655, 0.3401, 0.5905], ["Ga", 0.3323, 0.6691, 0.5866], ["Ga", 0.3365, 0.169, 0.592], ["Ga", 0.5048, 0.502, 0.5895], ["Ga", 0.6682, 0.8317, 0.5857], ["Ga", 0.4998, 0.9958, 0.5879], ["Ga", 0.6714, 0.3312, 0.5886], ["Ga", 0.8386, 0.6703, 0.5881], ["Ga", 0.8313, 0.165, 0.5908], ["N", 0.1638, 0.6668, 0.5751], ["N", 0.3366, 0.0024, 0.5753], ["N", 0.1693, 0.1749, 0.5767], ["N", 0.335, 0.5008, 0.5764], ["N", 0.5011, 0.8294, 0.5741], ["N", 0.5055, 0.3357, 0.5767], ["N", 0.6699, 0.6665, 0.5748], ["N", 0.8346, 0.0011, 0.5753], ["N", 0.6671, 0.162, 0.5751], ["N", 0.8341, 0.5022, 0.5749], ["N", 0.0034, 0.8347, 0.574], ["N", 0.9963, 0.3353, 0.5772], ["Ga", 0.1654, 0.6668, 0.5342], ["Ga", 0.3337, 0.0008, 0.5345], ["Ga", 0.1679, 0.1685, 0.535], ["Ga", 0.3335, 0.4994, 0.5347], ["Ga", 0.5, 0.8332, 0.5335], ["Ga", 0.5006, 0.3331, 0.5351], ["Ga", 0.6671, 0.6659, 0.534], ["Ga", 0.8339, 0.0011, 0.5343], ["Ga", 0.6671, 0.1659, 0.5345], ["Ga", 0.8337, 0.5004, 0.5342], ["Ga", 0.0004, 0.8332, 0.5338], ["Ga", 0.9991, 0.3334, 0.5352], ["N", 0.0, 0.5, 0.5209], ["N", 0.1667, 0.8333, 0.5209], ["N", 0.0, 0.0, 0.5209], ["N", 0.1667, 0.3333, 0.5209], ["N", 0.3333, 0.6667, 0.5209], ["N", 0.3333, 0.1667, 0.5209], ["N", 0.5, 0.5, 0.5209], ["N", 0.6667, 0.8333, 0.5209], ["N", 0.5, 0.0, 0.5209], ["N", 0.6667, 0.3333, 0.5209], ["N", 0.8333, 0.6667, 0.5209], ["N", 0.8333, 0.1667, 0.5209], ["Ga", 0.0, 0.5, 0.4798], ["Ga", 0.1667, 0.8333, 0.4798], ["Ga", 0.0, 0.0, 0.4798], ["Ga", 0.1667, 0.3333, 0.4798], ["Ga", 0.3333, 0.6667, 0.4798], ["Ga", 0.3333, 0.1667, 0.4798], ["Ga", 0.5, 0.5, 0.4798], ["Ga", 0.6667, 0.8333, 0.4798], ["Ga", 0.5, 0.0, 0.4798], ["Ga", 0.6667, 0.3333, 0.4798], ["Ga", 0.8333, 0.6667, 0.4798], ["Ga", 0.8333, 0.1667, 0.4798], ["N", 0.1667, 0.6667, 0.4664], ["N", 0.3333, 1.0, 0.4664], ["N", 0.1667, 0.1667, 0.4664], ["N", 0.3333, 0.5, 0.4664], ["N", 0.5, 0.8333, 0.4664], ["N", 0.5, 0.3333, 0.4664], ["N", 0.6667, 0.6667, 0.4664], ["N", 0.8333, 1.0, 0.4664], ["N", 0.6667, 0.1667, 0.4664], ["N", 0.8333, 0.5, 0.4664], ["N", 0.0, 0.8333, 0.4664], ["N", 1.0, 0.3333, 0.4664], ["Ga", 0.1667, 0.6667, 0.4253], ["Ga", 0.3333, 1.0, 0.4253], ["Ga", 0.1667, 0.1667, 0.4253], ["Ga", 0.3333, 0.5, 0.4253], ["Ga", 0.5, 0.8333, 0.4253], ["Ga", 0.5, 0.3333, 0.4253], ["Ga", 0.6667, 0.6667, 0.4253], ["Ga", 0.8333, 1.0, 0.4253], ["Ga", 0.6667, 0.1667, 0.4253], ["Ga", 0.8333, 0.5, 0.4253], ["Ga", 0.0, 0.8333, 0.4253], ["Ga", 1.0, 0.3333, 0.4253], ["N", 0.0, 0.5, 0.4119], ["N", 0.1667, 0.8333, 0.4119], ["N", 0.0, 0.0, 0.4119], ["N", 0.1667, 0.3333, 0.4119], ["N", 0.3333, 0.6667, 0.4119], ["N", 0.3333, 0.1667, 0.4119], ["N", 0.5, 0.5, 0.4119], ["N", 0.6667, 0.8333, 0.4119], ["N", 0.5, 0.0, 0.4119], ["N", 0.6667, 0.3333, 0.4119], ["N", 0.8333, 0.6667, 0.4119], ["N", 0.8333, 0.1667, 0.4119], ["Ga", 0.0, 0.5, 0.3708], ["Ga", 0.1667, 0.8333, 0.3708], ["Ga", 0.0, 0.0, 0.3708], ["Ga", 0.1667, 0.3333, 0.3708], ["Ga", 0.3333, 0.6667, 0.3708], ["Ga", 0.3333, 0.1667, 0.3708], ["Ga", 0.5, 0.5, 0.3708], ["Ga", 0.6667, 0.8333, 0.3708], ["Ga", 0.5, 0.0, 0.3708], ["Ga", 0.6667, 0.3333, 0.3708], ["Ga", 0.8333, 0.6667, 0.3708], ["Ga", 0.8333, 0.1667, 0.3708], ["N", 0.1667, 0.6667, 0.3574], ["N", 0.3333, 1.0, 0.3574], ["N", 0.1667, 0.1667, 0.3574], ["N", 0.3333, 0.5, 0.3574], ["N", 0.5, 0.8333, 0.3574], ["N", 0.5, 0.3333, 0.3574], ["N", 0.6667, 0.6667, 0.3574], ["N", 0.8333, 1.0, 0.3574], ["N", 0.6667, 0.1667, 0.3574], ["N", 0.8333, 0.5, 0.3574], ["N", 0.0, 0.8333, 0.3574], ["N", 1.0, 0.3333, 0.3574], ["H", 0.3333, 1.0, 0.336], ["H", 0.1667, 0.1667, 0.336], ["H", 0.3333, 0.5, 0.336], ["H", 0.5, 0.8333, 0.336], ["H", 0.6667, 0.6667, 0.336], ["H", 0.6667, 0.1667, 0.336], ["H", 0.8333, 0.5, 0.336], ["H", 0.0, 0.8333, 0.336], ["H", 1.0, 0.3333, 0.336], ["Ga", 0.0076, 0.5028, 0.0019], ["Ga", 0.1648, 0.8287, 0.0021], ["Ga", 0.9922, 0.9909, 0.9999], ["Ga", 0.1615, 0.3304, 0.0018], ["Ga", 0.3367, 0.6638, 0.0006], ["Ga", 0.3246, 0.1602, 0.997], ["Ga", 0.5068, 0.5066, 0.9984], ["Ga", 0.6633, 0.8409, 0.9973], ["Ga", 0.4967, 0.002, 0.0022], ["Ga", 0.6696, 0.3318, 0.9988], ["Ga", 0.8186, 0.6584, 0.9998], ["Ga", 0.8328, 0.167, 0.0035], ["N", 0.1733, 0.6682, 0.0147], ["N", 0.3292, 0.0022, 0.0138], ["N", 0.1601, 0.1614, 0.0125], ["N", 0.3331, 0.4929, 0.0134], ["N", 0.499, 0.8354, 0.0137], ["N", 0.4981, 0.3308, 0.0094], ["N", 0.6625, 0.6746, 0.0134], ["N", 0.8322, 0.9982, 0.0137], ["N", 0.6663, 0.1697, 0.0146], ["N", 0.8347, 0.4992, 0.0121], ["N", 0.9914, 0.8241, 0.0131], ["N", 0.0006, 0.3342, 0.0153], ["Ga", 0.1684, 0.6673, 0.0552], ["Ga", 0.333, 0.001, 0.0546], ["Ga", 0.1659, 0.1657, 0.0542], ["Ga", 0.3337, 0.4991, 0.0546], ["Ga", 0.5006, 0.8335, 0.0545], ["Ga", 0.4991, 0.3325, 0.0533], ["Ga", 0.6659, 0.6685, 0.0544], ["Ga", 0.8329, 0.9986, 0.0546], ["Ga", 0.6665, 0.1675, 0.0552], ["Ga", 0.8335, 0.5, 0.0543], ["Ga", 0.9984, 0.8319, 0.0544], ["Ga", 0.0005, 0.3336, 0.0556], ["N", 0.0, 0.5, 0.0679], ["N", 0.1667, 0.8333, 0.0679], ["N", 0.0, 0.0, 0.0679], ["N", 0.1667, 0.3333, 0.0679], ["N", 0.3333, 0.6667, 0.0679], ["N", 0.3333, 0.1667, 0.0679], ["N", 0.5, 0.5, 0.0679], ["N", 0.6667, 0.8333, 0.0679], ["N", 0.5, 0.0, 0.0679], ["N", 0.6667, 0.3333, 0.0679], ["N", 0.8333, 0.6667, 0.0679], ["N", 0.8333, 0.1667, 0.0679], ["Ga", 0.0, 0.5, 0.109], ["Ga", 0.1667, 0.8333, 0.109], ["Ga", 0.0, 0.0, 0.109], ["Ga", 0.1667, 0.3333, 0.109], ["Ga", 0.3333, 0.6667, 0.109], ["Ga", 0.3333, 0.1667, 0.109], ["Ga", 0.5, 0.5, 0.109], ["Ga", 0.6667, 0.8333, 0.109], ["Ga", 0.5, 0.0, 0.109], ["Ga", 0.6667, 0.3333, 0.109], ["Ga", 0.8333, 0.6667, 0.109], ["Ga", 0.8333, 0.1667, 0.109], ["N", 0.1667, 0.6667, 0.1225], ["N", 0.3333, 1.0, 0.1225], ["N", 0.1667, 0.1667, 0.1225], ["N", 0.3333, 0.5, 0.1225], ["N", 0.5, 0.8333, 0.1225], ["N", 0.5, 0.3333, 0.1225], ["N", 0.6667, 0.6667, 0.1225], ["N", 0.8333, 1.0, 0.1225], ["N", 0.6667, 0.1667, 0.1225], ["N", 0.8333, 0.5, 0.1225], ["N", 0.0, 0.8333, 0.1225], ["N", 1.0, 0.3333, 0.1225], ["Ga", 0.1667, 0.6667, 0.1635], ["Ga", 0.3333, 1.0, 0.1635], ["Ga", 0.1667, 0.1667, 0.1635], ["Ga", 0.3333, 0.5, 0.1635], ["Ga", 0.5, 0.8333, 0.1635], ["Ga", 0.5, 0.3333, 0.1635], ["Ga", 0.6667, 0.6667, 0.1635], ["Ga", 0.8333, 1.0, 0.1635], ["Ga", 0.6667, 0.1667, 0.1635], ["Ga", 0.8333, 0.5, 0.1635], ["Ga", 0.0, 0.8333, 0.1635], ["Ga", 1.0, 0.3333, 0.1635], ["N", 0.0, 0.5, 0.177], ["N", 0.1667, 0.8333, 0.177], ["N", 0.0, 0.0, 0.177], ["N", 0.1667, 0.3333, 0.177], ["N", 0.3333, 0.6667, 0.177], ["N", 0.3333, 0.1667, 0.177], ["N", 0.5, 0.5, 0.177], ["N", 0.6667, 0.8333, 0.177], ["N", 0.5, 0.0, 0.177], ["N", 0.6667, 0.3333, 0.177], ["N", 0.8333, 0.6667, 0.177], ["N", 0.8333, 0.1667, 0.177], ["Ga", 0.0, 0.5, 0.218], ["Ga", 0.1667, 0.8333, 0.218], ["Ga", 0.0, 0.0, 0.218], ["Ga", 0.1667, 0.3333, 0.218], ["Ga", 0.3333, 0.6667, 0.218], ["Ga", 0.3333, 0.1667, 0.218], ["Ga", 0.5, 0.5, 0.218], ["Ga", 0.6667, 0.8333, 0.218], ["Ga", 0.5, 0.0, 0.218], ["Ga", 0.6667, 0.3333, 0.218], ["Ga", 0.8333, 0.6667, 0.218], ["Ga", 0.8333, 0.1667, 0.218], ["N", 0.1667, 0.6667, 0.2315], ["N", 0.3333, 1.0, 0.2315], ["N", 0.1667, 0.1667, 0.2315], ["N", 0.3333, 0.5, 0.2315], ["N", 0.5, 0.8333, 0.2315], ["N", 0.5, 0.3333, 0.2315], ["N", 0.6667, 0.6667, 0.2315], ["N", 0.8333, 1.0, 0.2315], ["N", 0.6667, 0.1667, 0.2315], ["N", 0.8333, 0.5, 0.2315], ["N", 0.0, 0.8333, 0.2315], ["N", 1.0, 0.3333, 0.2315], ["H", 0.3333, 1.0, 0.2529], ["H", 0.1667, 0.1667, 0.2529], ["H", 0.3333, 0.5, 0.2529], ["H", 0.5, 0.8333, 0.2529], ["H", 0.6667, 0.6667, 0.2529], ["H", 0.6667, 0.1667, 0.2529], ["H", 0.8333, 0.5, 0.2529], ["H", 0.0, 0.8333, 0.2529], ["H", 1.0, 0.3333, 0.2529], ["Ge", 0.7315, 0.4997, 0.938], ["Ge", 0.7341, 0.6041, 0.8097], ["O", 0.4385, 0.4014, 0.872], ["O", 0.523, 0.5168, 0.6281], ["O", 0.5026, 0.6493, 0.9074], ["O", 0.8877, 0.312, 0.6705], ["O", 0.397, 0.9904, 0.768], ["O", 0.9811, 0.547, 0.8396], ["O", 0.5152, 0.0337, 0.9647], ["O", 0.6803, 0.0983, 0.9185], ["Ge", 0.7934, 0.241, 0.9392], ["Ge", 0.1436, 0.9499, 0.9462], ["O", 0.1202, 0.1955, 0.9095], ["Ge", 0.4856, 0.486, 0.9049], ["O", 0.5775, 0.2069, 0.6692], ["O", 0.1436, 0.3869, 0.6294], ["Ge", 0.0037, 0.7092, 0.9046], ["O", 0.4047, 0.6421, 0.9664], ["O", 0.1611, 0.8474, 0.6262], ["O", 0.8486, 0.1771, 0.9658], ["O", 0.1962, 0.7427, 0.7918], ["Ge", 0.1022, 0.6215, 0.7646], ["O", 0.8895, 0.2133, 0.8165], ["N", 0.073, 0.0027, 0.7748], ["O", 0.8772, 0.1899, 0.7626], ["O", 0.0256, 0.5554, 0.6314], ["O", 0.7312, 0.4893, 0.7843], ["Ge", 0.459, 0.4288, 0.7249], ["O", 0.3694, 0.3263, 0.7545], ["O", 0.9038, 0.6389, 0.9349], ["O", 0.0706, 0.5178, 0.966], ["Ge", 0.9937, 0.2968, 0.7878], ["O", 0.8588, 0.1271, 0.6297], ["O", 0.2059, 0.8822, 0.7271], ["O", 0.3817, 0.5446, 0.7798], ["N", 0.047, 0.7621, 0.6774], ["O", 0.224, 0.1079, 0.8651], ["Ge", 0.5272, 0.081, 0.8527], ["O", 0.2757, 0.0715, 0.6695], ["N", 0.6355, 0.4675, 0.9056], ["O", 0.9092, 0.737, 0.815], ["Ge", 0.4314, 0.1834, 0.6873], ["O", 0.9551, 0.3493, 0.9232], ["O", 0.4097, 0.011, 0.8813], ["O", 0.705, 0.6747, 0.6767], ["O", 0.0005, 0.9832, 0.6252], ["Ge", 0.2345, 0.9645, 0.8773], ["O", 0.8737, 0.9639, 0.676], ["O", 0.9136, 0.8251, 0.7215], ["Ge", 0.8589, 0.1614, 0.851], ["O", 0.803, 0.4946, 0.6717], ["O", 0.4245, 0.8312, 0.9233], ["O", 0.6923, 0.8227, 0.6268], ["Ge", 0.8528, 0.9681, 0.64], ["O", 0.2227, 0.5195, 0.9213], ["O", 0.1417, 0.3234, 0.9599], ["O", 0.6216, 0.9637, 0.6719], ["O", 0.4344, 0.3403, 0.6933], ["Ge", 0.7766, 0.5052, 0.7484], ["Ge", 0.373, 0.8778, 0.7954], ["Ge", 0.6562, 0.4102, 0.8697], ["O", 0.4157, 0.5949, 0.8339], ["O", 0.9407, 0.0668, 0.8621], ["Ge", 0.5748, 0.9546, 0.9416], ["O", 0.7508, 0.3266, 0.622], ["O", 0.6763, 0.528, 0.8428], ["N", 0.2643, 0.1287, 0.957], ["Ge", 0.7463, 0.3259, 0.6583], ["O", 0.4252, 0.9908, 0.824], ["N", 0.9666, 0.6336, 0.7438], ["Ge", 0.0338, 0.7673, 0.7159], ["O", 0.3344, 0.8528, 0.672], ["O", 0.5646, 0.2538, 0.8508], ["O", 0.3155, 0.687, 0.6254], ["O", 0.7251, 0.3468, 0.9546], ["O", 0.1646, 0.8269, 0.964], ["O", 0.1519, 0.2984, 0.7859], ["O", 0.2246, 0.6362, 0.7392], ["Ge", 0.9961, 0.2417, 0.6615], ["Ge", 0.3605, 0.4196, 0.8413], ["O", 0.016, 0.4634, 0.7828], ["O", 0.7648, 0.1292, 0.7116], ["Ge", 0.1795, 0.5494, 0.6436], ["Ge", 0.6259, 0.961, 0.7081], ["Ge", 0.9928, 0.7117, 0.8434], ["O", 0.3911, 0.3991, 0.9349], ["O", 0.6397, 0.686, 0.8007], ["Ge", 0.229, 0.2499, 0.9389], ["O", 0.0484, 0.3601, 0.7224], ["N", 0.1298, 0.8936, 0.9096], ["Ge", 0.9659, 0.4653, 0.8722], ["O", 0.4661, 0.9037, 0.7243], ["O", 0.4349, 0.1249, 0.7211], ["Si", 0.094, 0.4305, 0.9426], ["O", 0.9703, 0.3121, 0.8703], ["O", 0.6741, 0.8416, 0.7206], ["N", 0.6801, 0.8816, 0.9572], ["O", 0.6785, 0.067, 0.8564], ["Ge", 0.5944, 0.6613, 0.6491], ["O", 0.1865, 0.3271, 0.8516], ["O", 0.3672, 0.5166, 0.7164], ["O", 0.3859, 0.3493, 0.8105], ["Ge", 0.2102, 0.895, 0.6602], ["Ge", 0.822, 0.9051, 0.9338], ["Si", 0.3721, 0.9705, 0.7344], ["Ge", 0.9317, 0.6323, 0.6517], ["Ge", 0.8684, 0.2713, 0.7319], ["O", 0.1645, 0.84, 0.8502], ["Ge", 0.3851, 0.6615, 0.9308], ["O", 0.9034, 0.7028, 0.8752], ["O", 0.1767, 0.5492, 0.6799], ["O", 0.7948, 0.3946, 0.8841], ["Ge", 0.4684, 0.8534, 0.6523], ["Si", 0.4818, 0.6612, 0.8028], ["O", 0.8436, 0.6703, 0.6265], ["Ge", 0.1154, 0.1759, 0.8724], ["O", 0.5143, 0.9696, 0.6247], ["O", 0.4819, 0.8046, 0.7972], ["N", 0.1382, 0.0025, 0.792], ["O", 0.7653, 0.3506, 0.7359], ["Ge", 0.789, 0.8209, 0.6991], ["O", 0.4712, 0.6976, 0.6633], ["O", 0.9758, 0.941, 0.9598], ["O", 0.6419, 0.5261, 0.7321], ["Ge", 0.2076, 0.5123, 0.7142], ["O", 0.6809, 0.5594, 0.9677], ["O", 0.0762, 0.6054, 0.8944], ["Si", 0.3195, 0.3764, 0.7818]]}, "definitions": "The barrier for holes is the channel's valence edge less the insulator's, and that for electrons is the insulator's conduction edge less the channel's. By our own rule, the glass's valence edge passes over one filled level for every 20 anions, which in oxides usually puts it 0.2 to 0.7 eV under the highest, and with nitrogen can put it further. Its conduction edge passes over up to as many empty levels that are spread over fewer than ten atoms.", "run_times": ["r²SCAN and HSE06 on the channel's crystal (4 atoms): 11 s on 16 vCPUs (Intel Xeon).", "melt, quench and vibrations of the glass with PET-MAD, 6 runs (116 atoms): 1,090 to 1,237 s each on 4 vCPUs (Intel Xeon).", "r²SCAN relaxation of the glass in the DFT code, 5 runs (116 atoms): 150 to 1,879 s each on 16 vCPUs (AMD EPYC, Intel Xeon).", "levels of the glass in the DFT code, once with HSE06 and twice with dielectric-dependent PBE0, 5 runs (116 atoms): 372 to 1,579 s each on 16 vCPUs (AMD EPYC, Intel Xeon).", "r²SCAN relaxation of the glass in the DFT code, with no result: 392 s on 16 vCPUs (AMD EPYC).", "melt and quench of the insulator on the channel with PET-MAD, 10 runs (296 atoms): 644 to 1,488 s each on 16 vCPUs (AMD EPYC, Intel Xeon).", "r²SCAN relaxation of the stack in the DFT code, 10 runs (386 atoms): 300 to 1,223 s each on 16 vCPUs (AMD EPYC)."]}